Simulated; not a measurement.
{"formula": "CdSnP2", "space_group": "I-42d", "property": "sound speeds, the Debye temperature, and rough estimates of the thermal conductivity", "method": {"name": "Christoffel's equation for sound, starting from the crystal as relaxed in r²SCAN+rVV10", "program": "dft", "run_in": "r²SCAN+rVV10", "by_quantity": ["Debye temperature, longitudinal speed of sound, transverse speed of sound: r²SCAN+rVV10, from the elastic constants"], "in_general": "The elastic constants, from strained cells in the ground state's own method, give the speeds and the Debye temperature. Cahill's model gives the conductivity of a glass, and Slack's formula a rough one for the crystal, with no scattering calculated and the anharmonicity guessed from Poisson's ratio. In our test on 51 measured crystals, with r²SCAN's elastic constants, Slack's was typically off by a factor of 2.6, either way. The ground state's own program gives the stresses. Our own scripts fit the elastic constants to them, and apply the published formulas."}, "structure": {"cell": {"a": 5.911, "c": 11.551}, "sites": [["Cd", "4a", 0, 0, 0], ["Sn", "4b", 0, 0, 0.5], ["P", "8d", 0.2571, 0.25, 0.125]], "relaxed_in": "r²SCAN+rVV10", "starting_structure": "a calculated one from the Materials Project"}, "values": {"longitudinal_sound_speed_of_a_polycrystal_in_km/s": 4.75, "shear_sound_speed_of_a_polycrystal_in_km/s": 2.54, "Debye_mean_of_the_sound_speeds_in_km/s": 2.81, "highest_sound_speed_in_any_direction_in_km/s": 5.07, "lowest_sound_speed_in_any_direction_in_km/s": 1.99, "acoustic_impedance_of_a_polycrystal_in_MRayl": 22.9, "Debye_temperature_from_the_elastic_constants_in_K": 285, "least_lattice_thermal_conductivity_at_300_K_by_Cahill's_model_in_W/(m_K)": 0.6, "lattice_thermal_conductivity_at_300_K_by_Slack's_formula_in_W/(m_K)": 4.1}, "notes_on_the_results": {"notes": ["Sound, from the elastic constants by the DFT code's r²SCAN+rVV10: in a polycrystal 4.75 km/s lengthwise and 2.54 in shear, from a bulk modulus of 67.5 GPa, a shear modulus of 31.1 GPa and a density of 4.82 g/cm³. Its acoustic impedance is 22.9 MRayl.", "The three waves' speeds in km/s are 4.42, 2.98 and 2.94 along a; 4.37, 2.98 and 2.98 along c. Over all directions they range from 1.99 to 5.07.", "Debye temperature: 285 K, from a mean speed of 2.81 km/s, which is over the single crystal's directions and weights the slowest waves most.", "Cahill's model gives 0.60 W/(m K) at 300 K for the conductivity that its lattice would have as a glass, which is roughly the least that it could have.", "Slack's formula gives 4.1 W/(m K) at 300 K, for 8 atoms in the primitive cell and a Grüneisen parameter of 1.77, which is only guessed from Poisson's ratio, 0.30. No scattering of phonons was calculated."]}, "run_times": {"this_calculation": ["r²SCAN+rVV10 relaxation in a fixed cell for the elastic constants, 4 runs (8 atoms, 245 k-points, 4 steps): 25 to 49 s each on 16 vCPUs (AMD EPYC), summing to 2.6 min."]}}